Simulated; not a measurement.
{"formula": "NbNi2Ru", "space_group": "P4/mmm", "property": "electric field gradients and quadrupole couplings", "method": {"name": "r²SCAN", "program": "our DFT code", "known_error": "In our tests on 74 crystals, none a known magnet or with a U, 83 quadrupole couplings lay typically 10% from the measured ones, but small ones can be far off, and in four salts with nearly degenerate d orbitals Fe's Mössbauer splittings were mostly 1.6 to 3 times too large."}, "notes": ["The gradients are for atoms at rest. Vzz is the tensor's principal value of largest size. A coupling is the size of eQVzz/h, for the isotope's tabulated quadrupole moment Q (Stone, IAEA, INDC(NDS)-0833, 2021).", "The gradient at Ni is less sure than the known error says. In our repeats of gradients over 0.3 × 10²¹ V/m² that passed our other checks, our DFT code's and VASP's sizes differed by over a quarter at 17 of 48 sites of Ni and 12 of 44 of Ir, against 4% of all others.", "The gradients are those of the magnetic state, whose order, uneven filling of the orbitals or slight distortion can give a site a gradient or an asymmetry that the structure's symmetry forbids. Where it makes a site's atoms differ, the largest is given. An NQR line leaves out the hyperfine field of that order, which would split it."], "caution": "Some of these results are doubtful; see the notes after them.", "structure": {"cell": {"a": 3.666, "c": 3.841}, "sites": [["Nb", "1a", 0, 0, 0], ["Ni", "2e", 0, 0.5, 0.5], ["Ru", "1c", 0.5, 0.5, 0]], "relaxed_in": "r²SCAN", "starting_structure": "a calculated one from the Alexandria database"}, "values": {"sites": {"Nb": {"Vzz_1e21_V_per_m2": 0.36, "asymmetry": 0.0, "Vzz_axis": "along c", "isotope": "93Nb", "quadrupole_coupling_size_MHz": 2.75, "highest_NQR_line_MHz": 0.459}, "Ni": {"Vzz_1e21_V_per_m2": 2.43, "asymmetry": 0.13, "isotope": "61Ni", "quadrupole_coupling_size_MHz": 9.52, "highest_NQR_line_MHz": 4.77}, "Ru": {"Vzz_1e21_V_per_m2": -7.17, "asymmetry": 0.0, "isotope": "101Ru", "quadrupole_coupling_size_MHz": 79.8, "highest_NQR_line_MHz": 23.9}}}, "ground_state": {"method": "r²SCAN", "program": "our DFT code", "energy_above_hull_meV_per_atom": 0, "magnetic_order": "ferromagnetic"}, "notes_on_the_results": {"notes": ["At Nb, a coarser mesh of k-points changes the gradient by 5%.", "By Löwdin's projections, Nb's d orbitals hold 4.32 electrons, and dxy + dx²−y² − (dxz + dyz)/2 − dz² is +0.02, with z along the axis of Vzz. These counts move charge from anions to cations, so they compare only between sites with like neighbours, and to about 0.03 electron. A positive imbalance makes Vzz more positive, but uneven p orbitals, which aren't counted, often outweigh it.", "At Ni and Ru, a coarser mesh of k-points may change the gradient by up to a quarter, or by 0.04 × 10²¹ V/m² where it is small.", "The remaining notes are on the crystal's structure and ground state.", "DFT often gives a metal weak moments that the real one lacks, so this one's may not be real."]}, "run_times": {"this_property": ["Our DFT code, r²SCAN single point with electric field gradients, 2 runs (4 atoms, spin-polarised): 40 s (7,260 k-points) and 90 s (19,360 k-points) on 16 vCPUs (AMD EPYC).", "Our DFT code, r²SCAN single point (4 atoms, 3,888 k-points, spin-polarised): 1.8 min on 4 vCPUs (AMD EPYC).", "Together these used 42 vCPU-minutes."]}}